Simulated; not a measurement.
{"property": "core-level binding energies and their shifts (XPS)", "surface": "bare monoclinic ZrO₂(-111)", "species": "CF3COOH (trifluoroacetic acid), adsorbed whole. 2 of its O are each bonded to 1 Zr of the surface; 1 of its C is bonded to 1 O of the surface. It donates 1 hydrogen bond. Within the slab 1 Zr–O bond opened.", "structure_from": "r²SCAN+rVV10 in our DFT code relaxed it, after a search with a learned potential. It's the lowest structure found in which the adsorbate stays whole, but the search also met a lower product of a reaction. In that functional it lies at -2.18 eV from the clean slab and the free adsorbate.", "series": ["Core levels after adsorption of the carboxylic acids, RCOOH, on bare monoclinic ZrO₂(-111), changing the group R", "Core levels after adsorption of CF3COOH on bare oxides, changing the oxide"], "slab": "The slab was cut from the bulk crystal, with 3 trilayers, of which the lowest is held. Its back is bare and relaxed. Here its cell has 74 O, 36 Zr, 2 C, 3 F and H in all, on 1.33 nm², which makes 0.75 of the added species per nm².", "definition": "A binding energy is the energy that takes one electron out of that atom's core shell, with the other electrons relaxed and the nuclei held, as in the main line of an X-ray photoelectron spectrum (XPS). It counts from the clean face's vacuum level, with the substrate's own lines held where they are on the clean face, as spectra are aligned in practice. A measured spectrum counts from the sample's Fermi level, and so lies several eV lower, so it's the distances between the lines here, the substrate's included, that compare with one. A shift is this line less the other, so that a positive one is a higher binding energy. Its initial-state part is the change in the depth of the shell's Kohn–Sham level without a hole, and its final-state part is the rest, which is negative where the hole is better screened. Satellites, multiplets and vibrations are left out.", "method": "Plane-wave PAW DFT in VASP 6.6.1, in r²SCAN, HSE06 and PBEsol, all on that one structure, with a cutoff of 450 eV, real-space projectors, Gaussian smearing of 0.05 eV, the Γ point, and the Coulomb kernel cut off across the vacuum. The PAW files are O, Zr_sv, C, F and H. Each energy is the difference of two self-consistent total energies, with and without the hole (ΔSCF). The hole is spherical and has no spin, and the rest of the core is frozen. The runs have no spin. The electron leaves the slab. Our own classical correction turns the thin slab, with a hole in every cell, into a thick solid with one hole. It treats the hole as a charge in a layered dielectric (after Komsa and Pasquarello, Phys. Rev. Lett. 110, 095505, 2013), whose permittivity is the slab's own answer to a field in r²SCAN. With a hole the bands' fillings are held, with few or no empty bands, so VASP's warnings of too few bands and of their order are expected. The energy is minimised until a step gains under 3 meV, or for at most 16 steps (twice, if those still gain over 30), in PBEsol from the ground state's orbitals, and then in each other functional from the last one's. That aims at the state which grows out of the ground state, though where the hole pulls an empty level down, electrons can drift into it. Charges are Bader's, from critic2, and count the hole's own. They're only a rough guide to a shift, since a hole makes its atom's basin swell, and the border between two atoms of one element moves easily. So a species' gain of Bader electrons overstates what the hole draws from the slab, most of all where its atom is bonded to the surface. A bond here is a distance within about 0.4 Å of the sum of two covalent radii.", "scale": "The calculation gives only differences, so each functional is made to match one measured line of each element, which no shift depends on: O 1s at 539.9 eV in H2O gas (as given by Ozaki et al., 2016); C 1s at 290.84 eV in CH4 gas (as given by Wang and Chong, 2025); F 1s at 694.31 eV in HF gas (as given by Beach, 1985); Zr 3d5/2 at 178.8 eV from the Fermi level in zirconium (as given by the X-Ray Data Booklet), with HSE06 made to match r²SCAN on ZrCl4 gas instead. ", "known_errors": "Our lab check was on OH, water and small molecules on oxides, half of them on TiO₂. r²SCAN missed 14 measured shifts between two lines of one element in one sample by 0.30 eV on average, or 11% of their mean size (HSE06 by 0.31 eV and PBEsol by 0.29 eV), and by 1.1 at most, and had the right sign in 14 of the 14 of 0.2 eV or more. It missed 4 distances between lines of unlike elements by 0.34 eV on average, or 0.16% (HSE06 by 0.26 eV and PBEsol by 0.53 eV), and by 0.5 at most. That met our own marks. It had no case like this one, with such a species on this sort of substrate, so these values' errors may be larger. A transition metal's own line in a compound is less sure: r²SCAN missed 6 measured shifts of Ti, Cr, Fe and Co between gases by 0.45 eV on average, or 18% (HSE06 by 0.30 eV). The scale of Zr is set in a metallic crystal, and carries over to other materials less well. On such scales r²SCAN's binding energies of gases were off from measurements by -0.1 to +0.1 eV for Sn, -1.2 to -0.3 eV for Ti, -1.1 to -0.3 eV for Cr, +0.3 to +0.4 eV for Fe and +0.2 to +0.9 eV for Co (at most 0.3%), and no other element was tested. A distance between such a line and another element's has that error too, and shifts between like compounds should be surer. On the molecules by which we chose the PAW files, r²SCAN's shifts differed on average from those of all-electron PySCF, whose whole core relaxes, by 0.03 eV for O (2%; 8 molecules; 0.05 eV in the final-state part alone), 0.05 eV for C (1%; 10 molecules; 0.03 eV in the final-state part alone), 0.03 eV for F (3%; 8 molecules; 0.01 eV in the final-state part alone) and 0.05 eV for Zr (2%; 4 molecules; 0.05 eV in the final-state part alone). In tests on a few insulators and semiconductors, a line moved by 0.03 eV on average and 0.16 at most with the holes twice as far apart, at the same coverage (21 holes, in PBEsol); by 0.03 eV on average and 0.10 at most with a thicker slab (9 holes, in PBEsol); by 0.01 eV on average and 0.08 at most with a finer k-mesh (15 holes, in PBEsol); by 0.03 eV on average and 0.13 at most with a cutoff of 600 eV and exact projectors (9 holes, in r²SCAN). Between our thin slabs of one compound, the distance of the substrate's own lines from each other varies by up to about 0.4 eV (0.7 in SrTiO₃). No shift of a surface species from a free molecule was checked against measurements, and such a one also has the error of the face's vacuum level. The lines are for this coverage, and include the field of the species in the other cells. In three PBEsol tests outside metals, a quarter of the coverage moved a line by 0.14 to 0.37 eV, or 14 to 27% of the species' change to the vacuum level. A line also depends on its structure: bonds 0.02 Å shorter moved one molecule's Hf 4f by 0.22 eV.", "substrate": {"about": "Its own lines are of a hole on one atom near the clean slab's middle, which is only 4 Å under its outermost atoms, moved by their initial-state shifts to the mean of that element's atoms there.", "binding_energy_eV": {"Zr 3d5/2": {"r²SCAN": 186.73, "HSE06": 186.76, "PBEsol": 186.43}, "O 1s": {"r²SCAN": 535.15, "HSE06": 535.18, "PBEsol": 535.34}}, "standard_deviation_of_those_atoms'_levels_in_r²SCAN_eV": {"Zr": 0.09, "O": 0.29}, "electronic_permittivity_in_the_slab's_middle_in_r²SCAN": 4.9, "change_of_the_vacuum_level_from_the_clean_face's_in_r²SCAN_eV": 0.47}, "lines": [{"line": "O 1s", "atom": "O1", "which_is": "O in CF3COOH, bonded to C, and to Zr of the surface", "atoms_like_it_with_itself": 1, "bond_lengths_ang": {"C": [1.31], "surface Zr": [2.07]}, "height_over_the_clean_face's_outermost_heavy_atom_ang": 0.7, "binding_energy_eV": {"r²SCAN": 536.47, "HSE06": 536.45, "PBEsol": 536.55}, "shifts": [{"from": "the substrate's own line", "eV": {"r²SCAN": 1.32, "HSE06": 1.27, "PBEsol": 1.21}, "initial-state_part_in_r²SCAN_eV": 0.15, "final-state_part_in_r²SCAN_eV": 1.17}, {"from": "free CF3COOH's O bonded to C", "eV": {"r²SCAN": -3.0, "HSE06": -3.05, "PBEsol": -2.93}, "initial-state_part_in_r²SCAN_eV": -0.93, "final-state_part_in_r²SCAN_eV": -2.07}], "in_r²SCAN": {"bader_charge_without_and_with_the_hole_e": [-1.27, -0.73], "species'_gain_of_bader_electrons_with_the_hole": 0.33, "correction_for_the_hole's_images_already_included_eV": 2.39}}, {"line": "C 1s", "atom": "C2", "which_is": "C in CF3COOH, bonded to 2 O and C, and to O of the surface", "atoms_like_it_with_itself": 1, "bond_lengths_ang": {"O": [1.31, 1.47], "C": [1.55], "surface O": [1.4]}, "height_over_the_clean_face's_outermost_heavy_atom_ang": 0.9, "binding_energy_eV": {"r²SCAN": 294.63, "HSE06": 294.85, "PBEsol": 294.52}, "shifts": [{"from": "free CF3COOH's C bonded to 2 O and C", "eV": {"r²SCAN": -1.77, "HSE06": -1.8, "PBEsol": -1.72}, "initial-state_part_in_r²SCAN_eV": 0.37, "final-state_part_in_r²SCAN_eV": -2.14}], "in_r²SCAN": {"bader_charge_without_and_with_the_hole_e": [1.74, 0.55], "species'_gain_of_bader_electrons_with_the_hole": 0.73, "correction_for_the_hole's_images_already_included_eV": 2.46}}, {"line": "F 1s", "atom": "F3", "which_is": "F in CF3COOH, bonded to C", "atoms_like_it_with_itself": 3, "bond_lengths_ang": {"C": [1.34]}, "height_over_the_clean_face's_outermost_heavy_atom_ang": 2.6, "binding_energy_eV": {"r²SCAN": 692.77, "HSE06": 692.77, "PBEsol": 692.75}, "shifts": [{"from": "free CF3COOH's F bonded to C", "eV": {"r²SCAN": -1.81, "HSE06": -1.84, "PBEsol": -1.79}, "initial-state_part_in_r²SCAN_eV": -0.69, "final-state_part_in_r²SCAN_eV": -1.12}], "in_r²SCAN": {"bader_charge_without_and_with_the_hole_e": [-0.66, 0.07], "species'_gain_of_bader_electrons_with_the_hole": 0.16, "correction_for_the_hole's_images_already_included_eV": 2.78}}, {"line": "O 1s", "atom": "O4", "which_is": "O in CF3COOH, bonded to H and C, and to Zr of the surface", "atoms_like_it_with_itself": 1, "bond_lengths_ang": {"H": [0.99], "C": [1.47], "surface Zr": [2.28]}, "hydrogen_bonds": ["donated to O, 1.88 Å from the H"], "height_over_the_clean_face's_outermost_heavy_atom_ang": 0.7, "binding_energy_eV": {"r²SCAN": 537.93, "HSE06": 537.97, "PBEsol": 537.95}, "shifts": [{"from": "the substrate's own line", "eV": {"r²SCAN": 2.78, "HSE06": 2.79, "PBEsol": 2.61}, "initial-state_part_in_r²SCAN_eV": 1.5, "final-state_part_in_r²SCAN_eV": 1.28}, {"from": "free CF3COOH's O bonded to H and C", "eV": {"r²SCAN": -3.43, "HSE06": -3.41, "PBEsol": -3.37}, "initial-state_part_in_r²SCAN_eV": -1.14, "final-state_part_in_r²SCAN_eV": -2.29}], "in_r²SCAN": {"bader_charge_without_and_with_the_hole_e": [-1.22, -0.78], "species'_gain_of_bader_electrons_with_the_hole": 0.3, "correction_for_the_hole's_images_already_included_eV": 2.39}}, {"line": "C 1s", "atom": "C5", "which_is": "C in CF3COOH, bonded to 3 F and C", "atoms_like_it_with_itself": 1, "bond_lengths_ang": {"F": [1.34, 1.34, 1.34], "C": [1.55]}, "height_over_the_clean_face's_outermost_heavy_atom_ang": 2.4, "binding_energy_eV": {"r²SCAN": 296.91, "HSE06": 297.14, "PBEsol": 296.74}, "shifts": [{"from": "free CF3COOH's C bonded to 3 F and C", "eV": {"r²SCAN": -2.22, "HSE06": -2.24, "PBEsol": -2.18}, "initial-state_part_in_r²SCAN_eV": -0.9, "final-state_part_in_r²SCAN_eV": -1.32}], "in_r²SCAN": {"bader_charge_without_and_with_the_hole_e": [1.89, 0.94], "species'_gain_of_bader_electrons_with_the_hole": 0.23, "correction_for_the_hole's_images_already_included_eV": 2.72}}, {"line": "Zr 3d5/2", "atom": "Zr6", "which_is": "surface Zr bonded to 6 O, and to O of the species", "atoms_like_it_with_itself": 1, "bond_lengths_ang": {"O": [2.03, 2.07, 2.15, 2.16, 2.18, 2.21], "species O": [2.28]}, "height_over_the_clean_face's_outermost_heavy_atom_ang": -1.3, "binding_energy_eV": {"r²SCAN": 186.88, "HSE06": 186.93, "PBEsol": 186.54}, "shifts": [{"from": "the substrate's own line", "eV": {"r²SCAN": 0.15, "HSE06": 0.17, "PBEsol": 0.12}, "initial-state_part_in_r²SCAN_eV": 0.0, "final-state_part_in_r²SCAN_eV": 0.15}], "in_r²SCAN": {"bader_charge_without_and_with_the_hole_e": [2.65, 2.71], "correction_for_the_hole's_images_already_included_eV": 2.16}}, {"line": "O 1s", "atom": "O7", "which_is": "surface O bonded to 2 Zr, and to C of the species", "atoms_like_it_with_itself": 1, "bond_lengths_ang": {"Zr": [2.18, 2.21], "species C": [1.4]}, "height_over_the_clean_face's_outermost_heavy_atom_ang": 0.0, "binding_energy_eV": {"r²SCAN": 536.84, "HSE06": 536.87, "PBEsol": 536.93}, "shifts": [{"from": "the substrate's own line", "eV": {"r²SCAN": 1.69, "HSE06": 1.7, "PBEsol": 1.59}, "initial-state_part_in_r²SCAN_eV": 0.87, "final-state_part_in_r²SCAN_eV": 0.82}], "in_r²SCAN": {"bader_charge_without_and_with_the_hole_e": [-1.28, -0.76], "correction_for_the_hole's_images_already_included_eV": 2.32}}, {"line": "Zr 3d5/2", "atom": "Zr8", "which_is": "surface Zr bonded to 5 O, and to O of the species", "atoms_like_it_with_itself": 1, "bond_lengths_ang": {"O": [2.05, 2.07, 2.09, 2.11, 2.25], "species O": [2.07]}, "height_over_the_clean_face's_outermost_heavy_atom_ang": -1.1, "binding_energy_eV": {"r²SCAN": 186.67, "HSE06": 186.71, "PBEsol": 186.36}, "shifts": [{"from": "the substrate's own line", "eV": {"r²SCAN": -0.06, "HSE06": -0.05, "PBEsol": -0.06}, "initial-state_part_in_r²SCAN_eV": -0.22, "final-state_part_in_r²SCAN_eV": 0.16}], "in_r²SCAN": {"bader_charge_without_and_with_the_hole_e": [2.64, 2.69], "correction_for_the_hole's_images_already_included_eV": 2.18}}], "agreement_of_the_functionals": {"shifts_whose_sign_they_agree_on": 9, "shifts_whose_sign_they_disagree_on": 0, "other_shifts_within_0.1_eV_of_zero_in_one_or_more": 1, "their_mean_span": "0.08 eV, or 5% of the shifts' mean size"}, "clean_face's_top_atoms'_binding_energies_in_r²SCAN_eV": ["O bonded to 2 Zr, 0.0 Å deep: 534.21", "Zr bonded to 6 O, 1.4 Å deep: 186.75", "O bonded to 3 Zr, 0.4 Å deep: 534.88", "Zr bonded to 7 O, 1.4 Å deep: 186.50", "O bonded to 4 Zr, 2.1 Å deep: 535.05", "O bonded to 3 Zr, 0.9 Å deep: 534.73", "O bonded to 3 Zr, 2.5 Å deep: 534.99"], "structure": {"about": "In Å, with z along the outward normal. The atoms with lines are numbered, and the rest of the species and the slab's nearest atoms follow.", "cell_ang": [[11.97, 0.0, 0.0], [-4.981, 11.115, 0.0], [0.0, 0.0, 23.0]], "atoms": ["O1 0.00 0.00 0.00", "C2 -0.71 1.08 0.23", "F3 0.75 1.95 1.87", "O4 -2.16 0.89 0.04", "C5 -0.52 1.61 1.67", "Zr6 -2.21 1.81 -2.05", "O7 -0.49 2.10 -0.69", "Zr8 0.46 -0.98 -1.77", "F -0.87 0.68 2.56", "F -1.28 2.70 1.89", "H -2.49 -0.04 0.07", "O -3.70 -1.25 -0.71", "O -4.14 1.20 -1.85", "O 1.68 -2.62 -1.65", "O -3.31 3.56 -1.86", "O -0.82 -2.49 -1.18", "O 0.45 -1.12 -3.85", "O 2.43 -0.22 -1.83", "O -0.88 3.30 -2.85", "O -1.50 -0.18 -2.53", "O -2.49 1.64 -4.20", "Zr 1.03 3.37 -1.61", "O 2.49 2.37 -0.72", "Zr -2.68 -2.20 -2.15", "O -0.13 5.21 -1.18", "Zr 3.59 -1.98 -2.15", "Zr -5.34 2.95 -1.90", "Zr -5.34 -0.48 -1.62", "Zr 0.32 -4.32 -1.59", "Zr -2.01 5.21 -2.15", "Zr -1.29 -0.19 -4.69", "Zr -1.16 3.27 -4.99", "O 1.89 2.44 -3.19"]}, "run_times": ["the ground state of a slab in VASP, in PBEsol and then r²SCAN and then HSE06, with its answer to a field (116 atoms): 3,663 s on 16 vCPUs (Intel Xeon).", "a core hole of a slab in VASP, in PBEsol and then r²SCAN and then HSE06, 8 runs (116 atoms): 1,592 to 2,373 s each on 16 vCPUs (AMD EPYC, Intel Xeon)."]}